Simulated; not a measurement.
{"formula": "FrCeZnTe3", "space_group": "Cmcm", "property": "refractive index and optical absorption", "method": {"name": "r²SCAN+rVV10 by independent particles, moved to HSE06's gap, without excitons, local fields, phonons or spin–orbit coupling", "program": "dft", "known_error": "We have no test on magnets, and in our tests on 54 other crystals with direct gaps over 1.2 eV, it missed the refractive index measured below the gap by 3% on average."}, "notes": ["Spin–orbit coupling, which is left out, splits a partly filled f shell, and may change the gap and this spectrum markedly.", "The onsets share the error of HSE06's gap. We have no test on such magnets, and in our tests on 44 magnetic insulators of 3d metals HSE06 missed the measured gap by 0.7 eV on average.", "The remaining notes are on the crystal's structure and ground state.", "Nearly all the compounds of Fr from which the hull is built are copies of like elements' compounds, so a missing competing phase is likelier than usual.", "r²SCAN leaves the 4f electron of trivalent Ce at the Fermi level, which can make an insulator a metal. A partly filled 4f shell has several states in r²SCAN, and a calculation can end in one that is up to 0.1 eV per atom above the lowest.", "r²SCAN+rVV10 can choose the wrong magnetic order, or give one to a crystal that really has none."], "caution": "Some of these results are doubtful; see the notes after them.", "values": {"refractive_index_at_long_wavelengths": 2.35, "electronic_permittivity": 5.54, "refractive_index_at_589_nm": 2.5, "refractive_index_at_589_nm_by_polarisation": {"along a": 2.55, "along b": 2.39, "along c": 2.56}, "birefringence_at_long_wavelengths": 0.128, "birefringence_at_589_nm": 0.17, "abbe_number": null, "onset_of_direct_absorption_at_1_per_μm_eV": 3.24, "onset_above_band_gap_eV": 0.95, "onset_of_direct_absorption_at_10_per_μm_eV": 3.48, "direct_absorption_at_589_nm_per_μm": 0, "efficiency_of_an_ideal_solar_cell_0.5_μm_thick_by_direct_absorption_percent": 5.2}, "structure": {"cell": {"a": 4.516, "b": 16.98, "c": 12.034}, "sites": [["Fr", "4c", 0, 0.2588, 0.25], ["Ce", "4a", 0, 0, 0], ["Zn", "4c", 0, 0.541, 0.25], ["Te", "4c", 0, 0.9447, 0.25], ["Te", "8f", 0, 0.3758, 0.5644]], "relaxed_in": "r²SCAN+rVV10", "starting_structure": "a guess, made by putting other elements into another crystal's structure, with its cell estimated from like compounds, by learned potentials and a fit to DFT's volumes"}, "ground_state": {"method": "r²SCAN+rVV10", "program": "dft", "energy_above_hull_meV_per_atom": 0, "magnetic_order": "antiferromagnetic", "kind_of_order_is_decided_in_this_method": false}, "notes_on_the_results": {"notes": ["Every transition is moved up by 1.24 eV, which makes the least direct gap 2.29 eV, as in HSE06. That is also its band gap.", "The transition across r²SCAN+rVV10's least direct gap is forbidden or nearly so: its Kane energy 2|p|²/m is under 0.01 eV. The first transition at that point whose mean Kane energy is 1 eV or more lies 1.70 eV higher.", "Direct absorption that is under 1 per μm, but can still matter in a thick piece, begins at the least direct gap of 2.29 eV.", "Some polarisation reaches 1 per μm at 2.92 eV, and at 3.35 eV all of them do, a spread of 0.43 eV. By axis, it is first reached at 2.92 eV along a, 3.35 eV along b and 3.33 eV along c. In between, the strongest absorption falls back to 0.98 per μm, at 3.08 eV.", "Up to 9 eV, the mean ε₂, smoothed by 0.1 eV, has peaks of 8.8 at 5.2 eV and 8.4 at 6.5 eV.", "The mean index rises by 0.1250 from 656 to 486 nm, for an Abbe number of 12.0, which doesn't count, since the crystal absorbs at or near those wavelengths.", "Sunlight (AM1.5G) offers 9.1 mA/cm² above the band gap of 2.29 eV, of which a film 500 nm thick on a mirror, with no reflection at its front, absorbs 2.9. With only the radiative loss of a perfect absorber with that gap, a film's efficiency would be 5.2%. That is as uncertain as the absorption near the edge.", "The shift exceeds the gap that it corrects, so the strength of the absorption near the edge is uncertain. Where that absorption is strong, the index is uncertain too, even at long wavelengths. In a magnet one shift for all transitions is crude, and those within an ion's own shell, which colour many such crystals, are missing. If p, d or f levels of Te form a band edge, spin–orbit coupling mixes them, which can brighten a weak or forbidden transition, though not one that parity forbids, and can shrink the spread between polarisations. r²SCAN+rVV10 misplaces the f levels of Ce, so the transitions from or to them are unreliable.", "The remaining notes are on the crystal's structure and ground state.", "The magnetic order is undecided, since the states that were compared may fill their orbitals differently.", "Beside the open 4f shell of trivalent Ce, the gap in r²SCAN+rVV10 usually opens at the 4f levels, and one of this size was typically a third of HSE06's in our tests."]}, "run_times": {"this_property": ["HSE06 single point with band energies (24 atoms, 4 k-points, bands at 3 k-points, spin-polarised): 18 min on 32 vCPUs (Intel Xeon).", "r²SCAN+rVV10 single point with independent-particle optics, 2 runs (24 atoms, 48 k-points, spin-polarised): 3.0 min (1 k-point for the optics, 90 empty bands) and 1.8 h (202 empty bands, k·p interpolation between the k-points) on 16 vCPUs.", "Together these used 39 vCPU-hours."]}}